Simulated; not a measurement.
{"formula": "Li4Be3(PO4)3Br", "space_group": "P-43n", "property": "effective masses", "method": {"name": "r²SCAN without spin–orbit coupling or phonons, as the bare bands' conductivity masses, averaged over each edge's carriers at 300 K", "program": "The DFT code and BoltzTraP2 26.3.1", "known_error": "We have no test on bands as narrow as its holes', whose masses depend strongly on the functional, and whose real carriers often hop as small polarons, while in our tests the electrons' masses of 12 semiconductors were 8% off HSE06's."}, "notes": ["The distance to the next band is the least at one k-point, among the states within 0.1 eV of the edge.", "The remaining notes are on the crystal's structure and ground state.", "The gap in r²SCAN is typically 20 to 30% too narrow, by our tests."], "structure": {"cell": {"a": 8.07}, "sites": [["Li", "8e", 0.1828, 0.1828, 0.1828], ["Be", "6c", 0.25, 0.5, 0], ["P", "6d", 0.25, 0, 0.5], ["O", "24i", 0.0814, 0.3639, 0.6444], ["Br", "2a", 0, 0, 0]], "relaxed_in": "r²SCAN", "starting_structure": "a calculated one from the Materials Project"}, "values": {"electron_mass_mₑ": 0.54, "electron_density_of_states_mass_mₑ": 0.54, "effective_density_of_conduction_states_at_300_K_per_cm3": 9.9e+18, "conduction_bottom_at": "Γ", "distance_to_the_next_conduction_band_eV": 1.53, "hole_mass_mₑ": 22, "hole_density_of_states_mass_mₑ": 24, "effective_density_of_valence_states_at_300_K_per_cm3": 2.9e+21, "valence_top_at": "Γ", "distance_to_the_next_valence_band_eV": 0.0}, "ground_state": {"method": "r²SCAN", "program": "dft", "energy_above_hull_meV_per_atom": 0, "magnetic_order": "none"}, "notes_on_the_results": {"notes": ["Three bands meet at the valence top."]}, "run_times": {"this_property": ["r²SCAN single point with band energies, 5 runs (46 atoms, 3×3×3 k-mesh): from 13 s (bands at 10 k-points) to 1.9 min (bands at 320 k-points) on 16 vCPUs (AMD EPYC), summing to 4.3 min.", "BoltzTraP2, band interpolation and Boltzmann transport (46 atoms, 10 bands, 52 irreducible k-points): 3 s on 4 vCPUs (AMD EPYC).", "Together these used 69 vCPU-minutes."]}}